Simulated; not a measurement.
{"formula": "BaV2O6", "space_group": "C222", "property": "relaxed structure and formation energy", "method": {"name": "r²SCAN", "program": "dft", "known_error": "On oxides and halides in our tests, it missed measured formation enthalpies by 0.07 eV per atom and volumes by 1% on average. Its competing phases and elements may have used one too. Put on one zero, their energies agreed within 0.13 meV per atom in nine of ten, but about one magnetic run in fifty ended in another state."}, "notes": ["A learned potential took the relaxation's first steps, and DFT finished it. No distortion of lower symmetry was looked for, except any that an order of spins or orbitals brings, so the crystal may be unstable against one.", "The hull is built from a list of measured and predicted phases of these elements, in the same method. Most of those were relaxed by a learned potential and then loosely by DFT, which in a few left the potential's cell as it was.", "In our tests the cohesive energies of 22 transition metals missed by 0.4 eV per atom on average, and a compound carries its elements' errors in proportion.", "A label such as Ba1 counts that element's sites, in the structure's order.", "The formation energy is relative to bcc Ba, bcc V and O₂ molecules.", "In our tests on thirteen oxides of pentavalent V, the gap in r²SCAN was from 13% narrower than the measured one to 30% wider, and more often wider."], "structure": {"cell": {"a": 8.479, "b": 12.667, "c": 7.929}, "sites": [["Ba", "2a", 0, 0, 0], ["Ba", "4h", 0, 0.1638, 0.5], ["V", "4k", 0.25, 0.25, 0.9346], ["V", "8l", 0.176, 0.4265, 0.2599], ["O", "4j", 0, 0.5, 0.2464], ["O", "8l", 0.094, 0.2257, 0.8178], ["O", "8l", 0.1671, 0.001, 0.7005], ["O", "8l", 0.1686, 0.3402, 0.4124], ["O", "8l", 0.2244, 0.3668, 0.0615]], "relaxed_in": "r²SCAN", "before_relaxation": {"source": "a calculated one from the Materials Project", "space_group": "C222", "cell": {"a": 8.515, "b": 12.693, "c": 7.962}, "sites": [["Ba", "2a", 0, 0, 0], ["Ba", "4h", 0, 0.1631, 0.5], ["V", "4k", 0.25, 0.25, 0.9352], ["V", "8l", 0.1757, 0.4266, 0.26], ["O", "4j", 0, 0.5, 0.245], ["O", "8l", 0.0932, 0.2251, 0.8184], ["O", "8l", 0.167, 0.0016, 0.6998], ["O", "8l", 0.1679, 0.3399, 0.4133], ["O", "8l", 0.2242, 0.3668, 0.062]]}}, "values": {"formation_energy_eV_per_atom": -2.843, "energy_above_hull_meV_per_atom": 0, "cohesive_energy_eV_per_atom": 6.0, "band_gap_eV": 3.14, "gap_is_direct": false, "least_direct_gap_eV": 3.2, "density_g_per_cm3": 3.92, "volume_Å3_per_atom": 15.77, "magnetic_order": "none", "dimensions_of_bonding": 3, "is_polar": false, "nearest_neighbours_Å": {"V–O": 1.63, "Ba–O": 2.74}, "neighbours": {"Ba1": "12 O (4 at 2.77, 4 at 2.92 and 4 at 3.30 Å)", "Ba2": "10 O at 2.74 to 2.98 Å", "V1 and V2": "4 O at 1.63 to 1.80 Å [VO₄ tetrahedron, angles 103 to 113°]", "O1": "2 V at 1.76 Å (173° apart)", "O2": "1 V at 1.64 Å and 2 Ba at 2.76 and 3.30 Å", "O3": "1 V at 1.66 Å and 3 Ba (1 at 2.77, 1 at 2.96 and 1 at 2.98 Å)", "O4": "1 V at 1.63 Å and 2 Ba at 2.74 and 2.90 Å", "O5": "2 V at 1.79 and 1.80 Å (150° apart) and 1 Ba at 2.92 Å"}, "shortest_distances_of_other_pairs_Å": {"V–V": 3.47, "Ba–V": 3.53}, "lowest_mixture_of_other_formulas": [{"formula": "Ba3V4O13", "space_group": "C2/c", "share_of_atoms": 0.741, "formation_energy_eV_per_atom": -2.955, "structure_is_from": "the Materials Project"}, {"formula": "V2O5", "space_group": "P4/n", "share_of_atoms": 0.259, "formation_energy_eV_per_atom": -2.478, "structure_is_from": "our own calculations"}], "energy_above_that_mixture_meV_per_atom": -12}, "measured": ["Measured: formation enthalpy -2280 kJ/mol (298 K, thermochemical tables).", "Measured: formation enthalpy -2280 kJ/mol, or -2.63 eV/atom (298 K, thermochemical tables).", "Measured: formation enthalpy -2282 kJ/mol, or -2.6279 eV/atom (298 K)."], "notes_on_the_results": {"notes": ["Through its 12 O, Ba1 shares faces with 4 Ba, and edges with 8 V. Through its 10 O, Ba2 shares faces with 3 Ba, edges with 2 Ba and 2 V, and corners with 6 V. Through its 4 O, each V shares edges with 2 Ba, and corners with 2 Ba and 2 V (V–O–V 150 to 173°).", "The V₂O₅ in the mixture lies 12 meV per atom below a measured form, which is in space group Pmmn (COD 2020756).", "Only estimates put some other structures of this formula higher, so one may still be lower. They rest partly on a stored DFT result in the DFT code's r²SCAN+rVV10, shifted by a fit to the scale of the DFT code's r²SCAN, and partly on a structure that a learned potential relaxed, and DFT didn't. The nearest are in space groups P2_1/c and C2/m, and are estimated to lie about 25 and 65 meV per atom higher.", "The relaxed crystal is itself among the listed phases, one from the Materials Project, and the Materials Project or the COD lists a sample in its space group.", "No moments survive from a start with parallel spins.", "The band gap is indirect, from the zone-boundary point k = (0, 1, 0) to the zone-boundary point k = (0, 1, 0.5). The least direct gap lies at the zone-boundary point k = (0, 1, 0). Here k is in the reciprocal axes of the conventional cell."]}, "run_times": {"relaxation_and_ground_state": ["r²SCAN single point (27 atoms, 3×3×3 k-mesh, spin-polarised): 23 s on 4 vCPUs (AMD EPYC).", "r²SCAN single point (27 atoms, 90 k-points): 11 s on 16 vCPUs (AMD EPYC).", "r²SCAN relaxation (27 atoms, 3×3×3 k-mesh, 7 steps): 10 s on 16 vCPUs (AMD EPYC).", "r²SCAN single point with band energies (27 atoms, 3×3×3 k-mesh, bands at 33 k-points): 11 s on 16 vCPUs (AMD EPYC).", "r²SCAN single point with band energies (27 atoms, 3×3×3 k-mesh, bands at 8 k-points): 45 s on 4 vCPUs (Intel Xeon).", "Together these used 13 vCPU-minutes."]}}